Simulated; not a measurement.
{"step": "SiBr* + H* → HBr* + Si*", "face": "Mo(110)", "about": "Part of a network of reactions for the thermal atomic layer deposition of Mo on itself. The slab was cut from the crystal at rev-vdW-DF2's lattice (a = 3.149 Å), and is 6.7 Å thick, with its lowest 50% of atoms held. In rev-vdW-DF2's tests of this slab with Cl, CO and an adatom, a finer k-mesh than the energies' moved an energy of adsorption by up to 0.03 eV (1.5%), a wider cell (where the site was the same) by 0.02 eV (0.8%), and more held layers by 0.02 eV (0.9%), where the percentages are of those energies' mean size. ", "method": "Plane-wave PAW DFT in our DFT code. rev-vdW-DF2 made the structures and vibrations, from starts that learned potentials proposed, and r²SCAN+rVV10, optB88-vdW and RPBE are single points on those structures. optB88-vdW is close kin to rev-vdW-DF2, so their agreement shows little, and RPBE has no dispersion, so it binds large fragments too weakly. A star marks what is adsorbed. Each fragment is alone in its cell on a clean face, where a film that grows is crowded and rough. Energies are electronic, with no zero-point energy unless they say so. The slab is Mo64, with its lowest 32 atoms held, in a cell of 1.12 nm² by 25 Å, with a dipole correction. Its k-mesh is 2×2 shifted for structures and 3×3 for energies, which are extrapolated from a Gaussian smearing of 0.2 eV. Each energy had a search for lower electronic states. rev-vdW-DF2's also tested for a magnet, and the other methods have spin only where it found one. Reactants and products are each at their lowest found, and apart, from runs that aren't among those timed here.", "search": "The learned potential PET-MAD began 36 scans and 80 guesses with the bonds half made, and refined the lowest.", "known_errors": ["Against 9 binding energies of H, O and small molecules on Ru, Rh and Ir, derived from measurements, the mean absolute error was 0.33 eV (29% of the mean size) in rev-vdW-DF2, 0.49 (43%) in r²SCAN+rVV10, 0.33 (29%) in optB88-vdW and 0.29 (25%) in RPBE. In rev-vdW-DF2, all of them were too strong. RPBE's error is mostly that of NH₃ and two alkanes, which it binds too weakly or not at all. In rev-vdW-DF2, 7 differences between them of over 0.2 eV (0.61 on average) were 25% off, and 100% had the right sign. So rev-vdW-DF2 missed our pass mark (0.2 eV and 25%, with differences under 50% off and 85% right in sign). Trends between faces are barely tested. No measured case had a halogen, a precursor or a large ligand, or was on Mo or a compound.", "A random 162 steps were searched again on PET-MAD alone, about three times as hard and from another seed. In rev-vdW-DF2 its top was over 0.1 eV lower (about 14% of a typical barrier) in 24, and that much higher in 11. Only 10 of the lower ones were converged saddles that lead to the products, and those were at most 0.5 eV lower.", "As a test of the program alone, VASP made r²SCAN+rVV10 single points on the same structures for 1099 steps of smaller fragments without spin. Its barriers differed from our DFT code's by a mean 0.004 eV (0.6% of their mean size), and by at most 0.03."], "outcome": "Its barrier is unknown, which doesn't show that the step is slow. The search with the potential found no path from these reactants to these products.", "reaction_energy_eV": {"rev-vdW-DF2": 1.53, "r²SCAN+rVV10": 1.69, "optB88-vdW": 1.55, "RPBE": 1.82, "range": "0.29 eV, 18% of their mean size (0.16 eV without RPBE)", "signs": "agree"}, "run_times": ["a search for a fragment's poses with the learned potential PET-MAD (66 atoms): 83 s on 16 vCPUs (AMD EPYC).", "a search for a step's saddles with the learned potential PET-MAD (67 atoms): 420 s on 16 vCPUs (AMD EPYC)."]}